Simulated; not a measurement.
{"formula": "La5Ag2N2", "space_group": "Ima2", "property": "plasma frequency and Fermi velocity", "method": {"name": "r²SCAN+rVV10", "program": "The DFT code and BoltzTraP2 26.3.1", "known_error": "In our tests on 28 metals, its plasma frequencies missed the measured ones by 13% in the median and were mostly too high, most of all in the magnets Fe and FeSn, at 1.7 and 2.6 times the measured."}, "notes": ["BoltzTraP2 interpolated the bands from 1384 irreducible k-points. The sums over the Fermi surface are at 300 K, without spin–orbit coupling. The plasma frequency is Drude's, unscreened. All electrons are taken to have one mean free path λ, which isn't calculated. Correlations that make electrons heavier are left out."], "values": {"plasma_frequency_eV": 1.8, "rms_fermi_velocity_1e5_m_per_s": 2.18, "resistivity_times_mean_free_path_1e-16_ohm_m2": 36.1, "lowest_plasma_frequency_eV": 1.4, "highest_plasma_frequency_eV": 2.15, "resistivity_times_mean_free_path_along_best_axis_1e-16_ohm_m2": 27.8, "resistivity_times_mean_free_path_along_worst_axis_1e-16_ohm_m2": 52.1}, "structure": {"cell": {"a": 18.77, "b": 7.291, "c": 7.125}, "sites": [["La", "4b", 0.25, 0.1426, 0], ["La", "8c", 0.0151, 0.2425, 0.1203], ["La", "8c", 0.141, 0.5649, 0.9005], ["Ag", "8c", 0.1066, 0.5149, 0.3599], ["N", "4a", 0, 0, 0.3773], ["N", "4b", 0.25, 0.0699, 0.3327]], "relaxed_in": "r²SCAN+rVV10", "starting_structure": "a calculated one from the Alexandria database"}, "ground_state": {"method": "r²SCAN+rVV10", "program": "dft", "energy_above_hull_meV_per_atom": 70, "magnetic_order": "none"}, "notes_on_the_results": {"notes": ["The plasma frequency is 2.15 eV along c, 1.77 along b and 1.40 along a, with a root mean square of 1.80. On their own k-mesh, these sums have 0.71 states per eV and atom at the Fermi level.", "The resistivity times λ is 27.8 × 10⁻¹⁶ Ω m² along c, 35.9 along b and 52.1 along a, with a harmonic mean of 36.1."]}, "run_times": {"this_property": ["r²SCAN+rVV10 single point with band energies, 9 runs (18 atoms, 120 k-points): from 43 s (bands at 32 k-points) to 6.8 min (bands at 1,384 k-points) on 16 vCPUs, summing to 21 min.", "BoltzTraP2, band interpolation and Boltzmann transport, 5 runs (18 atoms, 9 bands): from 2 s (32 irreducible k-points) to 11 s (1,384 irreducible k-points) on 4 vCPUs (AMD EPYC), summing to 22 s.", "Together these used 5.6 vCPU-hours."]}}